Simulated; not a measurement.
{"formula": "La3Pd3Au", "space_group": "C2/m", "property": "electric field gradients and quadrupole couplings", "method": {"name": "r²SCAN", "program": "our DFT code", "known_error": "These runs use's own PAW data, which differ from the ground state's."}, "notes": ["The gradients are for atoms at rest. Vzz is the tensor's principal value of largest size. A coupling is the size of eQVzz/h, for the isotope's tabulated quadrupole moment Q (Stone, IAEA, INDC(NDS)-0833, 2021). A site's number counts its element's sites in the structure's order.", "Spin–orbit coupling is left out, which can move the gradients at and beside Au. In our tests it moved some heavy elements' by next to nothing, and Bi's in Bi₂Se₃ by over half."], "caution": "Some of these results are doubtful; see the notes after them.", "values": {"sites": {"La1": {"Vzz_1e21_V_per_m2": 5.44, "asymmetry": 0.55, "isotope": "139La", "quadrupole_coupling_size_MHz": 27.1, "highest_NQR_line_MHz": 5.62}, "La2": {"Vzz_1e21_V_per_m2": 3.67, "asymmetry": 0.15, "isotope": "139La", "quadrupole_coupling_size_MHz": 18.3, "highest_NQR_line_MHz": 3.91}, "La3": {"Vzz_1e21_V_per_m2": 4.67, "asymmetry": 0.51, "isotope": "139La", "quadrupole_coupling_size_MHz": 23.2, "highest_NQR_line_MHz": 4.85}, "Pd1": {"Vzz_1e21_V_per_m2": -7.28, "asymmetry": 0.18, "isotope": "105Pd", "quadrupole_coupling_size_MHz": 116, "highest_NQR_line_MHz": 34.6}, "Pd2": {"Vzz_1e21_V_per_m2": -4.85, "asymmetry": 0.89, "isotope": "105Pd", "quadrupole_coupling_size_MHz": 77.3, "highest_NQR_line_MHz": 20.8}, "Pd3": {"Vzz_1e21_V_per_m2": -5.58, "asymmetry": 0.46, "isotope": "105Pd", "quadrupole_coupling_size_MHz": 89.0, "highest_NQR_line_MHz": 25.7}, "Au": {"Vzz_1e21_V_per_m2": 20.8, "asymmetry": 0.95, "Vzz_axis": "at 82° to its shortest bond (to Pd)", "isotope": "197Au", "quadrupole_coupling_size_MHz": 275, "highest_NQR_line_MHz": 157}}}, "structure": {"cell": {"a": 10.999, "b": 4.107, "c": 15.92, "beta": 106.6}, "sites": [["La", "4i", 0.0265, 0, 0.3896], ["La", "4i", 0.1047, 0, 0.9239], ["La", "4i", 0.2285, 0, 0.2243], ["Pd", "4i", 0.3676, 0, 0.4695], ["Pd", "4i", 0.3818, 0, 0.9248], ["Pd", "4i", 0.5029, 0, 0.2243], ["Au", "4i", 0.2695, 0, 0.6271]], "relaxed_in": "r²SCAN", "starting_structure": "a calculated one from the Alexandria database"}, "ground_state": {"method": "r²SCAN", "program": "our DFT code", "energy_above_hull_meV_per_atom": 41, "magnetic_order": "none"}, "notes_on_the_results": {"notes": ["By Löwdin's projections in our DFT code, Au's d orbitals hold 9.60 electrons, and dxy + dx²−y² − (dxz + dyz)/2 − dz² is +0.02, with z along the axis of Vzz. These counts move charge from anions to cations, so they compare only between sites with like neighbours, and to about 0.03 electron. A positive imbalance makes Vzz more positive, but uneven p orbitals, which aren't counted, often outweigh it.", "The gradient at Pd1, Pd2 and Pd3 is what is left of large parts that cancel. In our repeats of gradients over 0.3 × 10²¹ V/m² that passed our other checks, our DFT code's and VASP's sizes differed by over a quarter at 3 of 36 sites of Pd.", "The gradient at Au is less sure than the known error says. Those of linear gold(I) were 11 to 38% too small, and those of square-planar gold(III) up to 1.9 mm/s off, most of all where the measured one is near zero.", "At La1, La2, La3, Pd1, Pd2 and Pd3, a coarser mesh of k-points may change the gradient by up to a quarter, or by 0.04 × 10²¹ V/m² where it is small.", "Where the asymmetry is near 1, Vzz's sign and axis say little."]}, "run_times": {"this_property": ["Our DFT code, r²SCAN single point with electric field gradients (14 atoms, 576 k-points): 60 s on 16 vCPUs (Intel Xeon).", "Our DFT code, r²SCAN single point with electric field gradients on a coarser k-mesh as a check (14 atoms, 288 k-points): 2.7 min on 4 vCPUs (Intel Xeon).", "Our DFT code, r²SCAN single point (14 atoms, 288 k-points): 49 s on 16 vCPUs (Intel Xeon).", "Together these used 40 vCPU-minutes."]}}